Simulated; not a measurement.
{"formula": "MnHf3Se8", "space_group": "R-3m", "property": "plasma frequency and Fermi velocity", "method": {"name": "r²SCAN+rVV10", "program": "The DFT code and BoltzTraP2 26.3.1", "known_error": "In our tests on 28 metals, its plasma frequencies missed the measured ones by 13% in the median and were mostly too high, most of all in the magnets Fe and FeSn, at 1.7 and 2.6 times the measured."}, "notes": ["BoltzTraP2 interpolated the bands from 198 irreducible k-points. The sums over the Fermi surface are at 300 K, without spin–orbit coupling. The plasma frequency is Drude's, unscreened. All electrons are taken to have one mean free path λ, which isn't calculated. Correlations that make electrons heavier are left out.", "These are the figures of the magnetic order that is given, and can change much with that order.", "The remaining notes are on the crystal's structure and ground state.", "Without a U, r²SCAN+rVV10 can turn an insulating sulfide or selenide with moments into a metal, as r²SCAN did GaV₄S₈ in our tests, though most such metals had no gap in HSE06 either.", "r²SCAN+rVV10 can give a metal moments that are too large, or that the real one lacks, and can choose the wrong order."], "structure": {"cell": {"a": 7.388, "c": 18.908}, "sites": [["Mn", "3a", 0, 0, 0], ["Hf", "9e", 0.5, 0, 0], ["Se", "6c", 0, 0, 0.25], ["Se", "18h", 0.1597, 0.8403, 0.081]], "relaxed_in": "r²SCAN+rVV10", "starting_structure": "a calculated one from the Alexandria database"}, "values": {"plasma_frequency_eV": 1.5, "rms_fermi_velocity_1e5_m_per_s": 3.65, "resistivity_times_mean_free_path_1e-16_ohm_m2": 83.7, "lowest_plasma_frequency_eV": 0.9, "highest_plasma_frequency_eV": 1.73, "resistivity_times_mean_free_path_along_best_axis_1e-16_ohm_m2": 64.2, "resistivity_times_mean_free_path_along_worst_axis_1e-16_ohm_m2": 214, "spin_polarisation_of_current_percent": 60}, "ground_state": {"method": "r²SCAN+rVV10", "program": "dft", "energy_above_hull_meV_per_atom": 50, "magnetic_order": "ferromagnetic"}, "notes_on_the_results": {"notes": ["The plasma frequency is 1.73 eV in the ab plane and 0.90 along c, with a root mean square of 1.50.", "The resistivity times λ is 64.2 × 10⁻¹⁶ Ω m² in the ab plane and 214 along c, with a harmonic mean of 83.7.", "The mean plasma frequency is 1.34 eV for the majority spin and 0.67 eV for the minority spin, which add in squares. In these sums the two spins have 0.12 and 0.04 states per eV and atom, with root-mean-square velocities of 3.77 and 3.27 × 10⁵ m/s. With one relaxation time, the current's spin polarisation is 60%, in favour of the majority spin.", "The remaining notes are on the crystal's structure and ground state.", "The crystal's relaxation began in space group C2/m with 12 atoms in the primitive cell, and ended within 0.03 Å of the higher symmetry of space group R-3m."]}, "run_times": {"this_property": ["r²SCAN+rVV10 single point with band energies, 5 runs (12 atoms, 432 k-points, spin-polarised): from 30 s (bands at 85 k-points) to 76 s (bands at 320 k-points) on 16 vCPUs (AMD EPYC), summing to 4.3 min.", "BoltzTraP2, band interpolation and Boltzmann transport, 3 runs (12 atoms, 8 bands): from 4 s (40 irreducible k-points) to 5 s (198 irreducible k-points) on 4 vCPUs (Intel Xeon), summing to 13 s.", "Together these used 70 vCPU-minutes."]}}